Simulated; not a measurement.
{"formula": "BaNpS3", "space_group": "Pnma", "property": "electric field gradients and quadrupole couplings", "method": {"name": "r²SCAN+rVV10", "program": "dft", "known_error": "In our tests on 74 crystals, none a known magnet or with a U, 83 quadrupole couplings lay typically 10% from the measured ones, but small ones can be far off, and in four salts with nearly degenerate d orbitals Fe's Mössbauer splittings were mostly 1.6 to 3 times too large."}, "notes": ["The gradients are for atoms at rest. Vzz is the tensor's principal value of largest size. A coupling is the size of eQVzz/h, for the isotope's tabulated quadrupole moment Q (Stone, IAEA, INDC(NDS)-0833, 2021). A site's number counts its element's sites in the structure's order.", "Spin–orbit coupling is left out, which can move the gradients at and beside Np. In our tests it moved some heavy elements' by next to nothing, and Bi's in Bi₂Se₃ by over half.", "The gradients are those of the magnetic state, whose order, uneven filling of the orbitals or slight distortion can give a site a gradient or an asymmetry that the structure's symmetry forbids. Where it makes a site's atoms differ, the largest is given. An NQR line leaves out the hyperfine field of that order, which would split it.", "The remaining notes are on the crystal's structure and ground state.", "A partly filled 5f shell has several states in r²SCAN, and a calculation can end in one that is up to 0.1 eV per atom above the lowest, with another gap and another ranking of the magnetic orders.", "The ground state's moments on neptunium are the spins alone, without the orbital moments that spin–orbit coupling brings. The real moments on neptunium, and their order, may be quite different, or they may vanish.", "r²SCAN puts the filled 5f levels of neptunium too high and the empty ones too low, so the real gap may be much wider than r²SCAN's.", "With spin–orbit coupling a gap in r²SCAN+rVV10 is usually too narrow, so it needn't be nearer the real one than the gap without.", "r²SCAN+rVV10 can choose the wrong magnetic order, or give one to a crystal that really has none."], "caution": "Some of these results are doubtful; see the notes after them.", "structure": {"cell": {"a": 7.439, "b": 10.331, "c": 7.202}, "sites": [["Ba", "4c", 0.0594, 0.25, 0.4841], ["Np", "4a", 0, 0, 0], ["S", "4c", 0.4799, 0.25, 0.5866], ["S", "8d", 0.2034, 0.5456, 0.7018]], "relaxed_in": "r²SCAN+rVV10", "starting_structure": "a calculated one from the Alexandria database"}, "values": {"sites": {"Ba": {"Vzz_1e21_V_per_m2": -4.52, "asymmetry": 0.22, "isotope": "137Ba", "quadrupole_coupling_size_MHz": 25.8, "highest_NQR_line_MHz": 13.0}, "Np": {"Vzz_1e21_V_per_m2": null}, "S1": {"Vzz_1e21_V_per_m2": 0.22, "asymmetry": 0.36, "Vzz_axis": "at 82° to its shortest bond (to Np)", "isotope": "33S", "quadrupole_coupling_size_MHz": 0.375, "highest_NQR_line_MHz": 0.191}, "S2": {"Vzz_1e21_V_per_m2": 1.26, "asymmetry": 0.66, "Vzz_axis": "at 83° to its shortest bond (to Np)", "isotope": "33S", "quadrupole_coupling_size_MHz": 2.11, "highest_NQR_line_MHz": 1.13}}}, "ground_state": {"method": "r²SCAN+rVV10", "program": "dft", "energy_above_hull_meV_per_atom": 0, "magnetic_order": "ferromagnetic", "kind_of_order_is_decided_in_this_method": false}, "notes_on_the_results": {"notes": ["In 10²¹ V/m², Vzz comes out as −2.96 (asymmetry 0.87) at Np. That isn't given as a value, since the f shell may be partly filled, and this calculation can't be relied on for which of its orbitals are filled.", "By Löwdin's projections, S1's p orbital along the axis of Vzz holds 1.57 electrons, and the two across it 1.53 each on average; S2's p orbital along the axis of Vzz holds 1.57 electrons, and the two across it 1.53 each on average. These counts move charge from anions to cations, so they compare only between sites with like neighbours, and to about 0.03 electron. In our tests an imbalance of under 0.2 electron followed the gradient poorly.", "Where the asymmetry is near 1, Vzz's sign and axis say little.", "The remaining notes are on the crystal's structure and ground state.", "The crystal's relaxation began in space group C2/c with 20 atoms in the primitive cell, and ended within 0.03 Å of the higher symmetry of space group Pnma."]}, "run_times": {"this_property": ["r²SCAN+rVV10 single point with electric field gradients (40 atoms, 45 k-points, spin-polarised): 4.6 min on 16 vCPUs (AMD EPYC).", "r²SCAN+rVV10 single point (40 atoms, 45 k-points, spin-polarised): 8.8 min on 16 vCPUs (Intel Xeon).", "Together these used 3.6 vCPU-hours."]}}